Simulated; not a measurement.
{"formula": "C7H4S3", "space_group": "C2/c", "property": "refractive index and optical absorption", "method": {"name": "r²SCAN+rVV10 by independent particles, moved to HSE06's gap, without excitons, local fields, phonons or spin–orbit coupling", "program": "dft", "known_error": "In our tests on three crystals of molecules or rare-gas atoms the refractive index was 6 to 9% too high, partly because their relaxed cells are denser than the measured ones."}, "notes": ["Local fields, which are strong in a molecule or a molecular ion, would lower the index most along its bonds, and can halve the birefringence.", "The onsets rest on HSE06's gap, which is too narrow in such crystals, and leave out excitons, which lower a real edge and so take back much of that error, or reverse it. In our two tests, that gap lay 0.3 and 0.4 eV above the measured edge of absorption.", "Coordinates of k are in the reciprocal axes of the conventional cell."], "caution": "The crystal's structure or ground state is in some doubt; see the notes after the results.", "structure": {"cell": {"a": 13.361, "b": 7.395, "c": 15.032, "beta": 104.99}, "sites": [["C", "8f", 0.0036, 0.2037, 0.1202], ["C", "8f", 0.0043, 0.2708, 0.0344], ["C", "8f", 0.0762, 0.0901, 0.3686], ["C", "8f", 0.077, 0.2246, 0.5413], ["C", "8f", 0.1556, 0.0422, 0.4433], ["C", "8f", 0.1567, 0.1082, 0.5309], ["C", "8f", 0.2343, 0.0593, 0.613], ["H", "8f", 0.0659, 0.2413, 0.1793], ["H", "8f", 0.0669, 0.3565, 0.0255], ["H", "8f", 0.0758, 0.038, 0.3012], ["H", "8f", 0.2173, 0.048, 0.9365], ["S", "8f", 0.0849, 0.3085, 0.6513], ["S", "8f", 0.1668, 0.4177, 0.8766], ["S", "8f", 0.2176, 0.163, 0.711]], "relaxed_in": "r²SCAN+rVV10", "starting_structure": "a measured one from the Crystallography Open Database"}, "values": {"refractive_index_at_long_wavelengths": 2.18, "electronic_permittivity": 4.77, "refractive_index_at_589_nm": 2.49, "refractive_index_at_589_nm_by_polarisation": {"along b": 2.4, "nearly perpendicular to the ab plane": 2.41, "at 9° from a": 2.66}, "birefringence_at_long_wavelengths": 0.199, "birefringence_at_589_nm": 0.257, "abbe_number": null, "onset_of_direct_absorption_at_1_per_μm_eV": 2.41, "onset_above_band_gap_eV": 0.0, "onset_of_direct_absorption_at_10_per_μm_eV": 2.43, "direct_absorption_at_589_nm_per_μm": 0, "efficiency_of_an_ideal_solar_cell_0.5_μm_thick_by_direct_absorption_percent": 14.3}, "ground_state": {"method": "r²SCAN+rVV10", "program": "dft", "energy_above_hull_meV_per_atom": 172, "magnetic_order": "none"}, "notes_on_the_results": {"notes": ["Every transition is moved up by 0.58 eV, which makes the least direct gap 2.41 eV, as in HSE06. That is also its band gap.", "The transition across r²SCAN+rVV10's least direct gap, at the zone-boundary point k = (0.5, 0.5, −0.5), is weak: its Kane energy 2|p|²/m is 0.57 eV, as a mean over polarisations. The first transition at that point whose mean Kane energy is 1 eV or more lies 1.97 eV higher. But absorption is strong just above that gap, so the transition across the least direct gap doesn't describe the edge.", "Some polarisation reaches 1 per μm at 2.41 eV, and at 2.75 eV all of them do, a spread of 0.33 eV. The first polarisation lies at 22° from a and the last at 27° from c, 80° apart.", "Up to 9 eV, the mean ε₂, smoothed by 0.1 eV, has 5 peaks, of which the lowest in energy and the most prominent are 3.8 at 2.7 eV, 6.7 at 4.5 eV, 4.5 at 6.1 eV and 3.2 at 7.7 eV.", "The mean index rises by 0.3225 from 656 to 486 nm, for an Abbe number of 4.6, which doesn't count, since the crystal absorbs at or near those wavelengths.", "Sunlight (AM1.5G) offers 7.4 mA/cm² above the band gap of 2.41 eV, of which a film 500 nm thick on a mirror, with no reflection at its front, absorbs 7.3. With only the radiative loss of a perfect absorber with that gap, a film's efficiency would be 14.3%.", "The remaining notes are on the crystal's structure and ground state.", "In our tests on crystals of molecules, so narrow a gap in r²SCAN+rVV10 was typically 25 to 40% narrower than HSE06's, which may itself be too narrow."]}, "run_times": {"this_property": ["HSE06 single point with band energies (56 atoms, 15 k-points, bands at 6 k-points): 21 s on 32 vCPUs (AMD EPYC).", "r²SCAN+rVV10 single point with independent-particle optics (56 atoms, 30 k-points, 258 bands, k·p interpolation between the k-points): 22 s on 16 vCPUs (AMD EPYC).", "r²SCAN+rVV10 single point with independent-particle optics (56 atoms, 30 k-points, 1 k-point for the optics, 77 empty bands): 19 s on 16 vCPUs (AMD EPYC).", "Together these used 22 vCPU-minutes."]}}